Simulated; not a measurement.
{"formula": "Li3Pa2US6", "space_group": "C2/m", "property": "magnetic ground state among collinear orders", "method": {"name": "r²SCAN", "program": "dft", "known_error": "On compounds of Ce, Yb and the actinides in our tests, it told rightly whether a magnet has a net moment or is an antiferromagnet in 29 of 41, and gave moments to 30 of 43 that have no magnetic order. Its competing phases and elements may have used any of our builds. Put on one zero, their energies agreed within 0.13 meV per atom in nine of ten, but about one magnetic run in fifty ended in another state."}, "notes": ["The moments are spins alone, and a site's is that within a sphere whose radius is about 0.4 of its atom's shortest bond.", "The values with spin–orbit coupling rest on a further run, with no atom moved and the spins started along c. All the others leave it out. A small change in an actinide's spin doesn't show that the coupling matters little.", "Few compounds of Pa have been made, so a missing competing phase is likelier than usual.", "A partly filled 5f shell has several states in r²SCAN, and a calculation can end in one that is up to 0.1 eV per atom above the lowest, with another gap and another ranking of the magnetic orders.", "The moments on protactinium and uranium are the spins alone, without the orbital moment, which opposes the spin and is usually as large or larger. The real moments on protactinium and uranium, and their order, may be quite different, or they may vanish.", "r²SCAN puts the filled 5f levels of protactinium and uranium too high and the empty ones too low, which can close a gap.", "r²SCAN can give a metal moments that are too large, or that the real one lacks, and can choose the wrong order."], "caution": "Some of these results are doubtful; see the notes after them.", "values": {"magnetic_order": "antiferromagnetic", "kind_of_order_is_decided_in_this_method": true, "net_moment_μB_per_formula_unit": 0.0, "site_moments_μB": {"Pa": [1.17, -1.17], "U": [2.45, -2.45]}, "with_spin_orbit": {"sizes_of_spin_moments_μB": {"Pa": 1.09, "U": 2.32}}, "without_it_on_the_same_k_points": {"sizes_of_spin_moments_μB": {"Pa": 1.17, "U": 2.45}}, "list_of_orders": [{"order": "the ground state's order (spins opposed in none of the Pa–Pa pairs at 3.84 Å, none at 3.86 Å, none of the Pa–U pairs at 3.88 Å, none of the Pa–Pa pairs at 6.74 Å and all at 6.76 Å)", "energy_meV_per_magnetic_atom": -12.3}, {"order": "parallel spins", "energy_meV_per_magnetic_atom": 0}, {"order": "spins opposed in none of the Pa–Pa pairs at 3.84 Å, all at 3.86 Å, none of the Pa–U pairs at 3.88 Å, none of the Pa–Pa pairs at 6.74 Å and none at 6.76 Å", "energy_meV_per_magnetic_atom": 27}, {"order": "Pa opposed to U (spins opposed in none of the Pa–Pa pairs at 3.84 Å, none at 3.86 Å, all of the Pa–U pairs at 3.88 Å, none of the Pa–Pa pairs at 6.74 Å and none at 6.76 Å)", "energy_meV_per_magnetic_atom": 51}, {"order": "spins opposed in all of the Pa–Pa pairs at 3.84 Å, half at 3.86 Å, half of the Pa–U pairs at 3.88 Å, all of the Pa–Pa pairs at 6.74 Å and half at 6.76 Å (0.7 μB on Pa)", "energy_meV_per_magnetic_atom": 113}]}, "structure": {"cell": {"a": 16.998, "b": 3.843, "c": 7.811, "beta": 103.73}, "sites": [["Li", "2a", 0, 0, 0], ["Li", "4i", 0.3337, 0, 0.6677], ["Pa", "4i", 0.3327, 0, 0.1667], ["U", "2c", 0, 0, 0.5], ["S", "4i", 0.1643, 0, 0.0907], ["S", "4i", 0.1697, 0, 0.5781], ["S", "4i", 0.4994, 0, 0.7588]], "relaxed_in": "r²SCAN", "starting_structure": "a calculated one from the Alexandria database"}, "ground_state": {"method": "r²SCAN", "program": "dft", "energy_above_hull_meV_per_atom": 56}, "notes_on_the_results": {"notes": ["By their coarse meshes of k-points, the list's energies can be several meV off.", "Spins are parallel out to 6.74 Å, and opposed in all of the Pa–Pa pairs at 6.76 Å and in all of the Pa–U pairs at 6.77 Å.", "This is the lowest state found from 14 collinear starts. The list's distances and energies, per Pa or U atom, are from rougher runs with fewer k-points, on the structure relaxed from parallel spins. With the full k-points, and relaxed only where that promised a gain, this state lies 11.5 meV per Pa or U atom below parallel spins. Relaxing this order promised next to no gain, so its structure is the one to which the parallel start relaxed. The list leaves out further states, from +27 up."]}}